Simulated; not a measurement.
{"formula": "Sc5Bi4Te", "space_group": "I4/m", "property": "surface energy and work function", "of": {"face": "(1 0 0)", "termination": "half a plane of ScTe, with ScBi at 0.95 Å beneath it as cut"}, "method": {"name": "r²SCAN+rVV10 on a slab", "program": "dft", "known_error": "In our r²SCAN tests, work functions were 0.2 eV too low on average and up to 0.7 (37 faces of 16 crystals), and five elements' mean surface energies within 21% of measurement; compounds' are untested."}, "notes": ["The surface stress is rough: in our test on one face of a metal, it went from 0.8 to 1.9 N/m with the mesh and the thickness.", "The cut leaves half of one plane on each side, and a face that ends in a whole plane can have very different values.", "The cut breaks 10.7 Sc–Bi (2.97 to 2.99 Å) and 3.6 Sc–Te (2.99 Å) bonds per nm², for the two new faces together.", "The slab is bare and stoichiometric. A learned potential (PET-OMat) chose its cut and starting positions, from which r²SCAN+rVV10 relaxed it. A reconstruction may have been missed, and no other thickness was tried.", "The values leave out spin–orbit coupling."], "structure": {"cell": {"a": 9.421, "c": 5.958}, "sites": [["Sc", "2a", 0, 0, 0], ["Sc", "8h", 0.1986, 0.3992, 0], ["Bi", "8h", 0.1, 0.7006, 0], ["Te", "2b", 0, 0, 0.5]], "relaxed_in": "r²SCAN+rVV10", "starting_structure": "a calculated one from the Alexandria database", "slab": {"atoms": 60, "thickness_A": 14.1, "surface_cell": {"a": 5.96, "b": 18.84, "gamma": 90.0}}}, "values": {"surface_energy_J_per_m2": 0.83, "work_function_eV": 3.68, "tensile_surface_stress_averaged_over_directions_N_per_m": 0.8, "outer_atoms_move_out_from_slab_middle_A": {"Sc": -0.34, "Te": 0.08}}, "ground_state": {"method": "r²SCAN+rVV10", "program": "dft", "energy_above_hull_meV_per_atom": 8, "magnetic_order": "none"}, "notes_on_the_results": {"notes": ["Another cut of this face gives 0.84 J/m², as the mean of its two sides."]}, "run_times": {"this_property": ["The learned potential PET-OMat, first guess at the structure, which DFT may not use (10 atoms): 12 s on 4 vCPUs (AMD EPYC).", "The learned potential PET-OMat, screening and relaxations of candidate slabs, 4 runs (at most 112 atoms): from 43 s (1 face) to 5.4 min (14 faces) on 16 vCPUs (AMD EPYC), summing to 8.2 min.", "r²SCAN+rVV10 relaxation in a fixed cell (40 atoms, 21 k-points, cell with vacuum, 4 steps): 52 s on 16 vCPUs (AMD EPYC).", "r²SCAN+rVV10 single point (40 atoms, 40 k-points, cell with vacuum): 92 s on 16 vCPUs (Intel Xeon).", "r²SCAN+rVV10 single point (10 atoms, 880 k-points): 2.1 min on 4 vCPUs (Intel Xeon Platinum 8488C).", "r²SCAN+rVV10 relaxation in a fixed cell (20 atoms, 49 k-points, cell with vacuum, 5 steps): 5 s on one H100 GPU.", "r²SCAN+rVV10 relaxation in a fixed cell, 3 runs (cell with vacuum): from 41 s (40 atoms, 21 k-points, 4 steps) to 1.9 min (60 atoms, 14 k-points, 5 steps) on 16 vCPUs (AMD EPYC), summing to 3.5 min.", "r²SCAN+rVV10 single point, 4 runs: from 40 s (10 atoms, 10×10×10 k-mesh) to 2.4 min (20 atoms, 100 k-points, cell with vacuum) on 4 vCPUs, summing to 7.4 min.", "r²SCAN+rVV10 single point, 3 runs: from 1.7 min (60 atoms, 30 k-points, cell with vacuum) to 2.4 min (40 atoms, 50 k-points, cell with vacuum) on 16 vCPUs, summing to 6.2 min.", "r²SCAN+rVV10 single point (20 atoms, 420 k-points): 6 s on one H100 GPU.", "Together these used 6.1 vCPU-hours and 11 s of an H100.", "These runs were for 5 cuts of its faces together."]}}